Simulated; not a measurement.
{"material": "AlN with Zn on 4.17% of the cation sites and Zr on 4.17% of the cation sites, stress-free", "wanted": "its permittivity, stiffness and piezoelectric constants", "series": ["AlN with 2 X on cation sites and 2 Zr on cation sites, in a cell of 48 formula units, stress-free: the element X changes", "AlN with 2 Zn on cation sites and 2 X on cation sites, in a cell of 48 formula units, stress-free: the element X changes", "Wurtzites with 2 Zn on cation sites and 2 Zr on cation sites, in a cell of 48 formula units, stress-free: the host changes", "AlN with n Zn on cation sites and n Zr on cation sites, in a cell of 48 formula units, stress-free: the number n changes"], "method": "Plane-wave PAW DFT in our DFT code, at 0 K, in a neutral periodic cell of 48 formula units, Al44Zn2Zr2N48, with a smooth cutoff centred at 570 eV (510 in HSE06). Structures were searched with the learned potential PET-MAD, and relaxed on the forces of r²SCAN+rVV10. The cations are in one fixed quasi-random arrangement. The cell's a and c are relaxed, and it keeps its hexagonal shape. Values in r²SCAN, PBEsol, LDA and HSE06 are each relaxed again in that functional, on its own lattice. Gaps are between the last filled and the first empty level on four k-points that include Γ, after a search for lower electronic states. Optical permittivities and Born charges are by perturbation theory, on k-points that our DFT code refines. The ions' harmonic response, the stiffness and the Berry phases are by finite differences on the k-point (¼, ¼, ¼), and in HSE06 on those four points.", "definitions": "Permittivities are relative and at fixed strain, stiffnesses are at fixed field, and piezoelectric constants are the proper ones. All are those of one domain, with no part from moving walls, hopping defects or a change of phase. Axis 3 is c, from a cation to the anion that it bonds along c, and the tensors are averaged about it. d33f = e33/C33 and e31f = e31 − e33·C13/C33 are a clamped film's, kt² = e33²/(e33² + ε₀·ε33·C33), and the sound speed is the longitudinal one at open circuit. The effective polar frequency is that at which one vibration with all the Born charges' strength would give the ions' part of the permittivity. The shifts are means along axis 3, for a field or a strain along it, and linearity is tested only there. Coordinations are Hoppe's effective ones.", "known_errors": ["Mean errors of r²SCAN+rVV10 against measurements at room temperature, with marks that were set beforehand: undoped wurtzites' stiffness, 5% on 15 values (mark 10%); undoped wurtzites' piezoelectric constants, 17% on 6 values (mark 20%); undoped wurtzites' static permittivity, 8% on 5 values (mark 15%); AlScN's stiffness, 5% on 14 values (mark 10%) and 8% on 6 changes with doping (mark 50%); AlScN's piezoelectric constants e, 10% on 11 values (mark 20%) and 22% on 2 changes with doping (mark 50%); AlScN's piezoelectric constants d, 13% on 7 values (mark 30%); d33 in wurtzite alloys other than AlScN, 57% on 4 values (mark 30%), which misses; their gain in d33, 37% on 6 changes with doping (mark 50%); AlN alloys' coupling, 36% on 7 values (mark 30%) and 65% on 2 changes with doping (mark 50%), which misses; AlN alloys' sound speed, 6% on 5 values (mark 7%) and 20% on 3 changes with doping (mark 50%); AlN alloys' static permittivity, 19% on 8 values (mark 20%); wurtzites' optical permittivity, 12% on 11 values (mark 10%) and 37% on 5 changes with doping (mark 50%), which misses.", "For AlN and its alloys alone, the sizes were off by these amounts: static permittivity −35 to +15% (9 values); constants e −13 to +24% (14 values); constants d −22 to +28% (9 values); coupling −4 to +94% (7 values); stiffness −16 to +14% (19 values); optical permittivity −6 to −3% (3 values).", "Most alloys' measured values are films' or resonators', and laboratories differ by up to about half, so that error may not all be the method's. Strained films, GaN's piezoelectric constants and hosts other than AlN, GaN and ZnO weren't checked against measurements.", "Against denser k-meshes, in three alloys, the semilocal permittivities, stiffnesses and e33 moved by 0.2% at most, and the shears' e by under 2%.", "In 8 polar cells VASP, along our DFT code's patterns of shifts, differed on average by 12.6% in the ions' part of ε33, 1.2% in e33 and 0.3% in C33.", "In 12 nitride alloys, the standard deviation between two or three quasi-random arrangements was 0 to 8% in e33, 1 to 12% in d33f and 0 to 5% in ε33."], "phases": {"wurtzite": {"static_permittivity_33": {"r²SCAN+rVV10": 10.06, "r²SCAN": 10.08, "PBEsol": 10.76, "LDA": 10.48, "HSE06": 10.05}, "static_permittivity_11": {"r²SCAN+rVV10": 8.26, "r²SCAN": 8.28, "PBEsol": 8.78, "LDA": 8.57, "HSE06": 8.2}, "optical_permittivity_33": {"r²SCAN+rVV10": 4.65, "r²SCAN": 4.63, "PBEsol": 5.07, "LDA": 4.97, "HSE06": 4.53}, "optical_permittivity_11": {"r²SCAN+rVV10": 4.42, "r²SCAN": 4.41, "PBEsol": 4.8, "LDA": 4.72, "HSE06": 4.32}, "e33_C_per_m2": {"r²SCAN+rVV10": 1.65, "r²SCAN": 1.6, "PBEsol": 1.73, "LDA": 1.8, "HSE06": 1.68}, "e31_C_per_m2": {"r²SCAN+rVV10": -0.62, "r²SCAN": -0.59, "PBEsol": -0.65, "LDA": -0.68, "HSE06": -0.62}, "e15_C_per_m2": {"r²SCAN+rVV10": -0.33, "r²SCAN": -0.31, "PBEsol": -0.35, "LDA": -0.37, "HSE06": -0.32}, "d33_pm_per_V": {"r²SCAN+rVV10": 6.4, "r²SCAN": 6.1, "PBEsol": 7.5, "LDA": 7.5, "HSE06": 6.6}, "d31_pm_per_V": {"r²SCAN+rVV10": -2.6, "r²SCAN": -2.5, "PBEsol": -3.0, "LDA": -3.1, "HSE06": -2.6}, "d15_pm_per_V": {"r²SCAN+rVV10": -2.9, "r²SCAN": -2.7, "PBEsol": -3.4, "LDA": -3.4, "HSE06": -2.8}, "d33f_pm_per_V": {"r²SCAN+rVV10": 4.7, "r²SCAN": 4.56, "PBEsol": 5.36, "LDA": 5.34, "HSE06": 4.85}, "e31f_C_per_m2": {"r²SCAN+rVV10": -1.15, "r²SCAN": -1.1, "PBEsol": -1.26, "LDA": -1.32, "HSE06": -1.18}, "thickness_coupling_kt2_percent": {"r²SCAN+rVV10": 8.0, "r²SCAN": 7.5, "PBEsol": 8.9, "LDA": 9.4, "HSE06": 8.4}, "C33_GPa": {"r²SCAN+rVV10": 351, "r²SCAN": 351, "PBEsol": 323, "LDA": 338, "HSE06": 347}, "C11_GPa": {"r²SCAN+rVV10": 381, "r²SCAN": 380, "PBEsol": 355, "LDA": 372, "HSE06": 381}, "C12_GPa": {"r²SCAN+rVV10": 142, "r²SCAN": 139, "PBEsol": 138, "LDA": 146, "HSE06": 142}, "C13_GPa": {"r²SCAN+rVV10": 114, "r²SCAN": 111, "PBEsol": 113, "LDA": 119, "HSE06": 115}, "C44_GPa": {"r²SCAN+rVV10": 113, "r²SCAN": 114, "PBEsol": 103, "LDA": 107, "HSE06": 114}, "sound_speed_along_c_km_per_s": {"r²SCAN+rVV10": 10.38, "r²SCAN": 10.37, "PBEsol": 10.04, "LDA": 10.17, "HSE06": 10.34}, "gap_eV": {"r²SCAN+rVV10": 3.95, "r²SCAN": 3.97, "PBEsol": 3.47, "LDA": 3.47, "HSE06": 4.89}, "lattice_constants_A": {"r²SCAN+rVV10": [3.133, 4.997], "r²SCAN": [3.136, 5.004], "PBEsol": [3.141, 5.004], "LDA": [3.116, 4.964], "HSE06": [3.135, 4.991]}, "what_explains_them_in_r²SCAN+rVV10": {"c_over_a": 1.595, "mean_u": 0.3827, "least_and_most_buckling_of_a_column_A": [0.48, 0.62], "volume_per_cation_site_A3": 21.23, "density_g_per_cm3": 3.54, "by_element": {"Al": {"coordination": 4.0, "bond_A": 1.892, "bader_charge_e": 2.5, "born_charge_11_33_e": [2.56, 2.72], "shift_against_N_pm_per_MV_per_cm": 0.22, "shift_against_N_pm_per_percent_of_strain": 0.94}, "Zn": {"coordination": 4.0, "bond_A": 2.029, "bader_charge_e": 1.09, "born_charge_11_33_e": [1.77, 1.86], "shift_against_N_pm_per_MV_per_cm": 0.22, "shift_against_N_pm_per_percent_of_strain": 1.2}, "Zr": {"coordination": 4.0, "bond_A": 2.049, "bader_charge_e": 2.31, "born_charge_11_33_e": [3.68, 4.22], "shift_against_N_pm_per_MV_per_cm": 0.38, "shift_against_N_pm_per_percent_of_strain": 2.43}, "N": {"coordination": 3.9, "bond_A": 1.9, "bader_charge_e": -2.43, "born_charge_11_33_e": [-2.57, -2.74]}}, "largest_shear_stress_that_the_held_shape_leaves_GPa": 0.3, "effective_polar_frequency_11_33_per_cm": [654, 586], "ions'_part_of_the_permittivity_33": {"linear": 5.41, "between fields of ±1 MV/cm": 5.41}, "with_the_ions_clamped": {"e33_C_per_m2": -0.49, "C33_GPa": 456}, "ions'_part_of_e33_C_per_m2": {"linear": 2.14, "between strains of ±0.5%": 2.14}}}}, "changes": {"from": "AlN, stress-free", "the wurtzite phase's static permittivity along c": {"r²SCAN+rVV10": 0.91, "r²SCAN": 0.91, "PBEsol": 0.97, "LDA": 0.95, "HSE06": 0.9, "methods_agree_on_the_sign": "yes"}, "the wurtzite phase's e33, in C/m²": {"r²SCAN+rVV10": 0.14, "r²SCAN": 0.14, "PBEsol": 0.14, "LDA": 0.16, "HSE06": 0.15, "methods_agree_on_the_sign": "yes"}, "the wurtzite phase's d33 with its plane clamped, in pm/V": {"r²SCAN+rVV10": 0.78, "r²SCAN": 0.75, "PBEsol": 0.88, "LDA": 0.91, "HSE06": 0.83, "methods_agree_on_the_sign": "yes"}, "the wurtzite phase's thickness coupling kt², in %": {"r²SCAN+rVV10": 1.2, "r²SCAN": 1.1, "PBEsol": 1.3, "LDA": 1.5, "HSE06": 1.3, "methods_agree_on_the_sign": "yes"}, "the wurtzite phase's C33, in GPa": {"r²SCAN+rVV10": -33, "r²SCAN": -33, "PBEsol": -31, "LDA": -33, "HSE06": -34, "methods_agree_on_the_sign": "yes"}}, "r²SCAN+rVV10_structure_of_the_wurtzite_phase": {"cell_A": [[9.398, 0.0, 0.0], [0.0, 10.852, 0.0], [0.0, 0.0, 9.994]], "fractional_positions": {"Al": "0.0002 0.0014 0.9995; 0.1666 0.2493 0.9991; 0.0013 0.1663 0.2500; 0.1617 0.4141 0.2457; 0.0000 0.9995 0.5003; 0.1641 0.2452 0.5006; 0.9999 0.1667 0.7494; 0.1635 0.4156 0.7546; 0.9986 0.5003 0.9996; 0.1648 0.7512 0.9998; 0.0050 0.6669 0.2517; 0.1656 0.9186 0.2502; 0.9948 0.4991 0.5027; 0.1631 0.7564 0.5016; 0.0007 0.6661 0.7498; 0.1661 0.9184 0.7515; 0.3322 0.0013 0.9977; 0.4995 0.2481 0.9996; 0.3316 0.1670 0.2502; 0.5027 0.4076 0.2433; 0.5036 0.2427 0.4999; 0.3340 0.1656 0.7497; 0.3330 0.4999 0.0028; 0.4961 0.7534 0.9941; 0.3276 0.6719 0.2471; 0.4969 0.9234 0.2509; 0.5006 0.7578 0.5060; 0.3304 0.6700 0.7537; 0.4992 0.9199 0.7510; 0.6672 0.0006 0.9992; 0.8336 0.2486 0.9991; 0.6680 0.1643 0.2494; 0.8372 0.4107 0.2507; 0.6684 0.9989 0.5003; 0.8336 0.2477 0.5002; 0.6660 0.1657 0.7491; 0.8337 0.4154 0.7505; 0.6668 0.4953 0.9947; 0.8380 0.7532 0.9944; 0.8373 0.9224 0.2511; 0.6738 0.4961 0.5066; 0.8363 0.7520 0.5055; 0.6675 0.6667 0.7520; 0.8341 0.9187 0.7500", "Zn": "0.3324 0.0017 0.5021; 0.5013 0.4129 0.7546", "Zr": "0.3351 0.4973 0.4942; 0.6664 0.6680 0.2439", "N": "0.0009 0.0027 0.1891; 0.1653 0.2501 0.1886; 0.9986 0.1648 0.4405; 0.1513 0.4108 0.4358; 0.9998 0.0009 0.6911; 0.1661 0.2509 0.6915; 0.0001 0.1670 0.9398; 0.1657 0.4173 0.9451; 0.9979 0.5014 0.1903; 0.1646 0.7511 0.1894; 0.9993 0.6650 0.4427; 0.1554 0.9141 0.4362; 0.9997 0.4994 0.6923; 0.1650 0.7518 0.6917; 0.0005 0.6659 0.9399; 0.1647 0.9163 0.9427; 0.3309 0.0019 0.1894; 0.5007 0.2437 0.1897; 0.3324 0.1797 0.4362; 0.5185 0.4091 0.4343; 0.3317 0.9991 0.7045; 0.5003 0.2393 0.6867; 0.3324 0.1680 0.9414; 0.4977 0.4160 0.9571; 0.3334 0.5008 0.2012; 0.4867 0.7580 0.1841; 0.3339 0.6805 0.4375; 0.5115 0.9139 0.4366; 0.3215 0.5061 0.6962; 0.4994 0.7505 0.6958; 0.3312 0.6668 0.9435; 0.5009 0.9184 0.9415; 0.6682 0.9985 0.1894; 0.8349 0.2474 0.1901; 0.6705 0.1634 0.4390; 0.8346 0.4145 0.4404; 0.6680 0.9986 0.6911; 0.8333 0.2495 0.6906; 0.6672 0.1665 0.9404; 0.8346 0.4151 0.9406; 0.6704 0.4877 0.1865; 0.8474 0.7576 0.1863; 0.6669 0.6656 0.4511; 0.8342 0.9153 0.4412; 0.6766 0.5047 0.6922; 0.8344 0.7515 0.6949; 0.6670 0.6671 0.9488; 0.8340 0.9184 0.9400"}}, "run_times": ["one phase's search with PET-MAD, and its r²SCAN+rVV10 relaxations in our DFT code, 2 runs (96 atoms): 98 to 141 s each on 8 vCPUs (AMD EPYC).", "r²SCAN+rVV10 relaxations and responses to fields and strains, for 1 phase, in our DFT code (96 atoms): 608 s on 16 vCPUs (AMD EPYC).", "the phases relaxed again in r²SCAN, in our DFT code, with steps from PET-MAD (96 atoms): 56 s on 8 vCPUs (AMD EPYC).", "r²SCAN relaxations and responses to fields and strains, for 1 phase, in our DFT code (96 atoms): 492 s on 16 vCPUs (AMD EPYC).", "the phases relaxed again in PBEsol, in our DFT code, with steps from PET-MAD (96 atoms): 41 s on 8 vCPUs (AMD EPYC).", "PBEsol relaxations and responses to fields and strains, for 1 phase, in our DFT code (96 atoms): 284 s on 16 vCPUs (AMD EPYC).", "the phases relaxed again in LDA, in our DFT code, with steps from PET-MAD (96 atoms): 49 s on 8 vCPUs (AMD EPYC).", "LDA relaxations and responses to fields and strains, for 1 phase, in our DFT code (96 atoms): 268 s on 16 vCPUs (AMD EPYC).", "HSE06 relaxations and responses to fields and strains, for 1 phase, in our DFT code (96 atoms): 112 s on one H200."]}